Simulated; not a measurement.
{"formula": "K2ZnPb", "space_group": "Cmcm", "property": "refractive index and optical absorption", "method": {"name": "r²SCAN by independent particles, moved to HSE06's gap, without excitons, local fields, phonons or spin–orbit coupling", "program": "dft", "known_error": "In our tests on 54 crystals with direct gaps over 1.2 eV, it missed the refractive index measured below the gap by 3% on average, while Abbe numbers were about a quarter too high, and absorption near the edge was often only half the measured."}, "notes": ["If p, d or f levels of Pb form a band edge, spin–orbit coupling mixes them, which can brighten a weak or forbidden transition, though not one that parity forbids, and can shrink the spread between polarisations.", "Coordinates of k are in the reciprocal axes of the conventional cell.", "The remaining notes are on the crystal's structure and ground state.", "Without spin–orbit coupling, the gap in r²SCAN of a compound of Pb, Bi or Po can be far wider than the real one, as it is in PbTe and Bi₂Te₃."], "caution": "Some of these results are doubtful; see the notes after them.", "values": {"refractive_index_at_long_wavelengths": 3.41, "electronic_permittivity": 11.6, "refractive_index_at_589_nm": 4.38, "refractive_index_at_589_nm_by_polarisation": {"along a": 3.13, "along b": 5.2, "along c": 4.56}, "birefringence_at_long_wavelengths": 0.819, "birefringence_at_589_nm": 2.067, "abbe_number": null, "onset_of_direct_absorption_at_1_per_μm_eV": 0.82, "onset_above_band_gap_eV": 0.35, "onset_of_direct_absorption_at_10_per_μm_eV": 1.58, "direct_absorption_at_589_nm_per_μm": 59, "efficiency_of_an_ideal_solar_cell_0.5_μm_thick_by_direct_absorption_percent": 10.1}, "structure": {"cell": {"a": 10.975, "b": 8.26, "c": 6.423}, "sites": [["K", "8g", 0.1704, 0.3488, 0.25], ["Zn", "4a", 0, 0, 0], ["Pb", "4c", 0, 0.7436, 0.25]], "relaxed_in": "r²SCAN", "starting_structure": "a calculated one, made by putting other elements into a structure from the Materials Project or the Crystallography Open Database and relaxing it with the learned potential PET-OMat"}, "ground_state": {"method": "r²SCAN", "program": "dft", "energy_above_hull_meV_per_atom": 2, "magnetic_order": "none"}, "notes_on_the_results": {"notes": ["Every transition is moved up by 0.15 eV, which makes the least direct gap 0.80 eV, as in HSE06. The band gap in HSE06 is 0.47 eV, and without phonons nothing is absorbed between the two.", "The transition across r²SCAN's least direct gap, at a point near k = (1, 0.13, 0), is weak: its Kane energy 2|p|²/m is 0.33 eV, as a mean over polarisations (0.99 along a, 0.00 along b and 0.00 along c). The first transition at that point whose mean Kane energy is 1 eV or more lies 1.47 eV higher.", "Some polarisation reaches 1 per μm at 0.80 eV, and at 1.15 eV all of them do, a spread of 0.35 eV. By axis, it is first reached at 0.80 eV along a, 1.06 eV along b and 1.15 eV along c.", "Up to 8 eV, the mean ε₂, smoothed by 0.1 eV, has peaks of 27 at 2.2 eV and 5.3 at 5.1 eV.", "Light of 589 nm lies above the direct gap, so the index there is the real part of a complex one, which we haven't tested and which can change fast with the wavelength. The mean index doesn't rise from 656 nm to 486, where it is 5.00 and 2.30, so it has no Abbe number.", "Sunlight (AM1.5G) offers 66.8 mA/cm² above the band gap of 0.47 eV, of which a film 500 nm thick on a mirror, with no reflection at its front, absorbs 52.2 by direct transitions. With only the radiative loss of a perfect absorber with that gap, a film's efficiency would be 10.1%.", "Spin–orbit coupling, which is left out, widens the least direct gap by 0.10 eV, and may move the onsets by as much.", "The onsets share the error of HSE06's gap. In our tests on 27 semiconductors to which it gave under 1 eV, HSE06 missed the measured gap by 0.2 eV on average."]}, "run_times": {"this_property": ["HSE06 single point with band energies (8 atoms, 75 k-points, bands at 8 k-points): 24 s on 16 vCPUs (Intel Xeon).", "r²SCAN single point with independent-particle optics (8 atoms, 144 k-points, 72-point k-mesh for the optics, 94 bands, k·p interpolation between the k-points): 28 s on 4 vCPUs (AMD EPYC).", "r²SCAN single point with independent-particle optics (8 atoms, 144 k-points, 1 k-point for the optics, 15 empty bands): 12 s on 4 vCPUs (AMD EPYC).", "Together these used 9.1 vCPU-minutes."]}}